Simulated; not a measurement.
{"material": "amorphous Si₇₅N₂₅ at 2.448 g/cm³", "family": "covalent amorphous films", "design": {"base": "Si", "second": "N", "second_percent": 25, "third": null, "third_percent": 0, "fourth": null, "fourth_percent": 0, "packing": 96}, "nominal_atomic_percent": {"N": 25.0, "Si": 75.0}, "method": "One cell of this glass, which learned potentials quenched from the melt and DFT then relaxed. One cell's values scatter about the glass's. Springs hindered gas molecules from forming while it was hot, and where there is Si they also hinder any O from bonding to C or H. The density is an input. So fast a quench leaves far more dangling bonds than a real film has, and the composition may really crystallise or unmix. VASP then calculated the cells in r²SCAN+rVV10 at one k-point, without spin. A cell counts as relaxed if no force is over 0.15 eV/Å. A learned potential proposes how the ions follow a strain or a field, and directions in which it slides are pinned. That can leave one cell's modulus a fifth too high. The moduli are Voigt's averages, an upper bound. Neighbours are counted within 0.4 Å of the sum of their covalent radii but not across four-membered rings, and their means are over the atoms other than hydrogen. The mean bond length averages each kind of bond's median, and leaves out bonds to hydrogen. The formation energy is from the elements' crystals and molecules, whose runs had their own cutoff and k-meshes, with no correction. The electrons' responses are plain r²SCAN's. The spectrum is of independent electrons on a finer mesh, with the empty bands raised by HSE06's shift. The index is at 633 nm, from ε∞ in a finite field, with that spectrum's dispersion. A defect's absorption can pull a cell's index below √ε∞.", "check_against_measurements": {"summary": "Against measurements on deposited films, at their measured densities, this method's mean error, and its root-mean-square error in a change, were: Young's modulus 15% high and 31% (9 cases, and 4 with no value); index 31% high and 76% (10 cases, and 7 with no value); dielectric constant κ 4% low and 23% (13 cases, and 1 with no value). Over amorphous materials of all sorts, they were 1% high and 2% for 50 bond lengths, and 1% high and 13% for 53 coordination numbers. The index did no better than predicting no change. No formation energy or thermal conductivity was compared.", "properties": {"Young's modulus": {"bar": "missed, with an error in a change of 31%, against a bar of 22% and 143% for predicting no change", "least_change_taken_as_resolved": "37%"}, "dielectric constant κ": {"bar": "missed, with an error in a change of 23%, against a bar of 15% and 40% for predicting no change", "least_change_taken_as_resolved": "27%"}, "mean bond length": {"bar": "missed, with an error in a change of 2.7% among films, against a bar of 2% and 22% for predicting no change", "least_change_taken_as_resolved": "4%"}, "mean coordination number": {"bar": "missed, with an error in a change of 13% (15% among films), against a bar of 10% and 69% for predicting no change", "least_change_taken_as_resolved": "17%"}}, "failed": {"refractive index": "an error in a change of 76%, against a bar of 3.5% and 18% for predicting no change"}}, "atoms_in_the_cell": {"N": 26, "Si": 77}, "density_g_per_cm3": 2.448, "youngs_modulus_gpa": 135.688, "mean_coordination": 3.806, "mean_bond_length_angstrom": 2.13, "formation_energy_ev_per_atom": -0.279, "pressure_gpa": -1.565, "bulk_modulus_gpa": 96.065, "shear_modulus_gpa": 53.649, "failures": [], "structure_from_the_learned_potential": {"cubic_cell_side_angstrom": 11.967, "positions_angstrom": {"N": [[8.651, 9.994, 8.535], [2.217, 11.883, 10.102], [1.441, 9.213, 10.542], [1.618, 9.348, 5.894], [1.211, 6.471, 9.786], [3.908, 7.688, 6.637], [8.394, 2.724, 6.349], [5.971, 10.566, 9.145], [2.901, 0.104, 0.856], [1.188, 7.888, 7.828], [6.609, 7.37, 5.766], [11.49, 7.181, 5.696], [11.29, 5.557, 7.922], [10.898, 8.248, 9.491], [6.514, 8.071, 8.129], [4.06, 10.227, 11.082], [5.072, 10.373, 1.688], [6.921, 4.652, 4.81], [9.195, 7.45, 7.422], [7.328, 5.299, 7.532], [11.03, 9.612, 7.097], [3.253, 9.828, 8.391], [2.463, 9.262, 1.214], [4.091, 0.455, 7.96], [5.277, 10.047, 6.503], [9.418, 5.287, 5.748]], "Si": [[0.648, 3.9, 3.762], [10.264, 4.425, 4.467], [10.221, 0.309, 0.062], [3.714, 6.269, 5.55], [11.341, 10.543, 1.275], [9.975, 2.38, 5.581], [3.621, 10.48, 0.756], [6.029, 6.169, 4.635], [4.915, 1.856, 7.201], [10.333, 6.341, 6.714], [0.999, 6.014, 8.126], [5.441, 10.65, 4.839], [1.783, 10.35, 4.456], [1.208, 5.511, 11.227], [9.909, 8.863, 8.185], [9.431, 4.614, 2.16], [3.546, 2.808, 10.604], [10.141, 7.072, 10.607], [9.0, 11.687, 8.062], [7.431, 1.341, 6.965], [3.663, 2.027, 5.201], [6.13, 7.218, 2.432], [1.541, 2.866, 5.691], [8.425, 4.091, 11.806], [4.69, 10.779, 7.957], [3.517, 11.851, 4.393], [0.043, 6.382, 4.211], [0.982, 9.054, 0.304], [5.005, 9.205, 3.015], [11.758, 6.979, 0.446], [5.28, 5.661, 0.774], [5.661, 3.6, 1.879], [8.044, 0.533, 1.14], [2.449, 4.698, 2.459], [3.743, 2.843, 3.008], [7.533, 7.006, 7.232], [2.65, 8.736, 7.183], [10.625, 11.201, 6.416], [0.417, 11.779, 3.09], [3.166, 4.774, 0.191], [9.211, 3.023, 9.836], [2.697, 8.84, 2.906], [2.318, 6.688, 3.692], [7.383, 11.924, 4.885], [11.944, 1.972, 0.236], [2.694, 1.093, 8.912], [2.127, 0.948, 11.53], [4.14, 3.798, 8.44], [6.349, 4.668, 8.868], [8.022, 1.494, 3.273], [9.763, 9.157, 2.497], [10.473, 4.962, 9.416], [11.82, 1.436, 6.612], [0.112, 3.581, 10.477], [0.327, 1.823, 8.837], [10.256, 0.877, 9.735], [5.518, 8.341, 6.719], [9.449, 10.852, 4.341], [7.033, 2.457, 9.123], [7.431, 3.825, 3.331], [7.969, 4.407, 6.186], [7.781, 8.606, 1.281], [11.142, 2.848, 2.272], [5.549, 11.087, 10.745], [7.169, 9.296, 9.148], [0.227, 8.558, 6.46], [7.924, 7.831, 11.0], [10.548, 6.822, 2.436], [5.54, 1.536, 10.665], [2.582, 0.786, 2.448], [2.713, 10.233, 10.005], [0.65, 8.089, 9.536], [2.523, 4.676, 6.939], [10.351, 1.038, 3.663], [6.9, 2.381, 0.362], [6.611, 10.595, 0.83], [6.871, 5.71, 10.983]]}}, "structure_relaxed_by_dft": {"cubic_cell_side_angstrom": 11.967, "positions_angstrom": {"N": [[8.655, 10.003, 8.517], [2.249, 11.887, 10.093], [1.449, 9.219, 10.538], [1.63, 9.342, 5.878], [1.214, 6.461, 9.79], [3.914, 7.667, 6.615], [8.394, 2.703, 6.333], [5.976, 10.564, 9.15], [2.93, 0.121, 0.841], [1.204, 7.887, 7.826], [6.624, 7.355, 5.768], [11.511, 7.169, 5.703], [11.309, 5.563, 7.927], [10.908, 8.246, 9.466], [6.534, 8.071, 8.129], [4.071, 10.23, 11.076], [5.088, 10.369, 1.674], [6.93, 4.647, 4.827], [9.214, 7.456, 7.409], [7.366, 5.31, 7.536], [11.048, 9.625, 7.09], [3.273, 9.809, 8.387], [2.466, 9.272, 1.199], [4.078, 0.423, 7.915], [5.277, 10.013, 6.496], [9.443, 5.265, 5.748]], "Si": [[0.627, 3.959, 3.793], [10.257, 4.39, 4.445], [10.207, 0.319, 0.11], [3.703, 6.243, 5.537], [11.355, 10.552, 1.303], [9.959, 2.35, 5.534], [3.636, 10.487, 0.745], [6.04, 6.158, 4.638], [4.899, 1.839, 7.163], [10.344, 6.328, 6.711], [1.019, 6.014, 8.126], [5.463, 10.636, 4.846], [1.792, 10.336, 4.433], [1.214, 5.495, 11.237], [9.92, 8.873, 8.17], [9.361, 4.598, 2.173], [3.512, 2.812, 10.532], [10.15, 7.08, 10.588], [9.014, 11.713, 8.079], [7.413, 1.354, 7.018], [3.624, 2.008, 5.188], [6.116, 7.219, 2.435], [1.504, 2.881, 5.703], [8.389, 4.109, 11.835], [4.702, 10.769, 7.942], [3.537, 11.813, 4.376], [0.055, 6.419, 4.184], [0.977, 9.071, 0.29], [4.999, 9.21, 3.013], [11.751, 6.974, 0.44], [5.242, 5.697, 0.767], [5.6, 3.62, 1.871], [8.032, 0.56, 1.204], [2.43, 4.699, 2.46], [3.713, 2.843, 3.006], [7.556, 7.012, 7.23], [2.668, 8.736, 7.17], [10.635, 11.221, 6.399], [0.427, 11.802, 3.109], [3.176, 4.764, 0.192], [9.231, 3.036, 9.883], [2.703, 8.836, 2.889], [2.316, 6.693, 3.685], [7.396, 11.869, 4.933], [11.944, 1.981, 0.279], [2.712, 1.111, 8.886], [2.135, 0.957, 11.509], [4.163, 3.77, 8.451], [6.335, 4.7, 8.851], [7.959, 1.475, 3.353], [9.79, 9.142, 2.535], [10.484, 4.955, 9.415], [11.758, 1.486, 6.659], [0.111, 3.552, 10.495], [0.342, 1.792, 8.853], [10.269, 0.871, 9.773], [5.528, 8.314, 6.723], [9.458, 10.853, 4.301], [7.081, 2.508, 9.145], [7.35, 3.784, 3.338], [7.983, 4.396, 6.199], [7.799, 8.604, 1.314], [11.085, 2.898, 2.278], [5.542, 11.131, 10.737], [7.178, 9.3, 9.154], [0.238, 8.557, 6.458], [7.926, 7.837, 11.02], [10.513, 6.806, 2.424], [5.538, 1.581, 10.643], [2.589, 0.76, 2.442], [2.725, 10.242, 9.993], [0.661, 8.086, 9.542], [2.533, 4.655, 6.954], [10.336, 1.054, 3.606], [6.858, 2.389, 0.378], [6.636, 10.607, 0.828], [6.841, 5.719, 10.975]]}}, "run_times": ["melt and quenches on learned NEPs in LAMMPS, and an anneal on PET-MAD-S 1.6, 6 runs (97 to 103 atoms): 4,269 to 5,454 s each on 4 vCPUs (AMD EPYC).", "r²SCAN+rVV10 relaxation in VASP, 6 runs (97 to 103 atoms): 321 to 2,234 s each on 16 vCPUs (AMD EPYC).", "r²SCAN response to a field in VASP, 4 runs (97 to 103 atoms): 1,208 to 2,361 s each on 16 vCPUs (AMD EPYC, Intel Xeon).", "r²SCAN+rVV10 force constants in VASP, 3 runs (97 to 103 atoms): 583 to 1,027 s each on 16 vCPUs (AMD EPYC).", "r²SCAN+rVV10 elastic constants in VASP, 6 runs (97 to 103 atoms): 818 to 1,535 s each on 16 vCPUs (AMD EPYC).", "HSE06 levels in VASP, 4 runs (97 to 103 atoms): 105 to 157 s each on 16 vCPUs (AMD EPYC).", "r²SCAN optical spectrum in VASP, 4 runs (97 to 103 atoms): 308 to 857 s each on 16 vCPUs (AMD EPYC, Intel Xeon).", "r²SCAN+rVV10 force constants in VASP, with no result: 500 s on 16 vCPUs (AMD EPYC)."]}